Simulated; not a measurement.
{"formula": "BaSO4", "space_group": "Pnma", "property": "the elastic constants, and the bulk, shear and Young's moduli, in a hybrid", "method": {"name": "small strains in a hybrid, starting from the crystal as relaxed in r²SCAN0", "program": "dft", "run_in": "r²SCAN0", "as_run": ["The DFT code strained the relaxed crystal in r²SCAN0. Its stresses are corrected for a coarse k-mesh by runs of r²SCAN."], "in_general": "The crystal is strained slightly along each independent direction, in the hybrid that relaxed it and its own magnetic order. Each cell's atoms are relaxed on a coarse k-mesh, and r²SCAN's change of stress on a fine one corrects for that, except in a magnetic or correlated insulator, or where a strain nearly closes r²SCAN's gap. The moduli are Hill's means at 0 K. The DFT code relaxes the crystal and each strained cell's atoms, and gives the stresses. Our own scripts combine them and fit the constants."}, "notes": ["The DFT code strained the relaxed crystal in r²SCAN0. Its stresses are corrected for a coarse k-mesh by runs of r²SCAN."], "caution": "Some of these results are doubtful; see the notes after them.", "structure": {"cell": {"a": 8.851, "b": 5.447, "c": 7.141}, "sites": [["Ba", "4c", 0.1847, 0.25, 0.1573], ["S", "4c", 0.0632, 0.25, 0.6904], ["O", "4c", 0.1843, 0.25, 0.5506], ["O", "4c", 0.4138, 0.25, 0.8945], ["O", "8d", 0.0801, 0.0309, 0.8105]], "relaxed_in": "r²SCAN0", "starting_structure": "a measured one from the Crystallography Open Database"}, "values": {"bulk_modulus_in_GPa": 60, "shear_modulus_in_GPa": 21, "Young's_modulus_in_GPa": 57}, "notes_on_the_results": {"notes": ["Elastic constants in GPa (atoms relaxed under strains of about 1%, x along a and y in the plane of a and b): C₁₁ = 99.7, C₁₂ = 53.2, C₁₃ = 35.8, C₂₂ = 84.5, C₂₃ = 32.9, C₃₃ = 115, C₄₄ = 7.5, C₅₅ = 30.6, C₆₆ = 26.0.", "A polycrystal, by Hill's mean: bulk modulus 60.0 GPa, shear modulus 21.2 GPa, Young's modulus 56.8 GPa, Poisson's ratio 0.34. The crystal is so anisotropic that the mean is only a rough guide, since Reuss's and Voigt's bounds put the shear modulus between 17.7 and 24.6 GPa.", "Held at the hybrid's lattice and not its own, and with its atoms relaxed, r²SCAN gives a bulk modulus of 62.3 GPa and a shear modulus of 21.5 GPa."]}, "run_times": {"this_calculation": ["r²SCAN relaxation in a fixed cell for the elastic constants, 7 runs (24 atoms, 48 k-points): from 25 s (6 steps) to 1.9 min (7 steps) on 16 vCPUs, summing to 6.1 min.", "r²SCAN0 relaxation in a fixed cell for the elastic constants, 6 runs (24 atoms, 12 k-points): from 2.6 min to 7.0 min (both of those: 5 steps) on 16 vCPUs, summing to 24 min.", "r²SCAN single point for the elastic constants, 12 runs (24 atoms): from 5 s (12 k-points) to 14 s (48 k-points) on 4 vCPUs, summing to 1.9 min.", "Together these used 8.0 vCPU-hours."]}}